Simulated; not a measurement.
{"formula": "CeNi2Zn", "space_group": "P6_3/mmc", "property": "orbital make-up of the electronic states", "method": {"name": "r²SCAN, with Löwdin's projections of the states", "program": "our DFT code", "known_error": "In our tests on 61 crystals, our DFT code and VASP agreed within 0.05 eV on a centre and 1 point on a share nine times in ten, but another choice of orbitals often changes a share by 10 to 60% of itself, and typically moves a centre by 0.1 eV, or by 0.3 for an early metal's d and 0.7 for a metal's p."}, "notes": ["Our DFT code projects the states on free atoms' orbitals, made orthogonal by Löwdin's method, and our own script averages over energy, so counts and shares are approximate.", "A shell's centre is the mean energy of the middle 80% of its filled states, over all its element's atoms, and its marks are the means around their 10% and 90% points. Its count includes its share of the bonds, so a formally empty shell has one too.", "In our tests against measurement (in arXiv:1505.05245 and arXiv:2007.11150), r²SCAN put the d states of Zn and Cd 1.6 to 3.2 eV too high.", "Energies are from the Fermi level, and states are counted down to −12 eV, or −17 for Ce 5d and Zn 3d. A shell may have gaps between its marks, so its centre is a mean and needn't be a level. Weight in a distant band can pull a mark far out, and the centre too.", "Densities of states are of both spins, and are converged to about 5%, except beside narrow peaks and in dips. Those at the Fermi level are averaged over about 0.1 eV, so beside a steep edge they take in its tail.", "The rest of the states lies in shells that aren't named, such as most elements' outer s, or in no orbital, as between the atoms. Most metals' empty p shells aren't projected on, so their neighbours' counts and shares take in part of that weight.", "The d shell of Ce is wide enough to take in part of the neighbours' states, so its weight in the filled states and at the Fermi level can be too high.", "These states are calculated without spin–orbit coupling, which would split Ce 4f.", "The remaining notes are on the crystal's structure and ground state.", "r²SCAN leaves the 4f electron of trivalent Ce at the Fermi level, which can make an insulator a metal. A partly filled 4f shell has several states in r²SCAN, and a calculation can end in one that is up to 0.1 eV per atom above the lowest.", "r²SCAN can give a metal moments that are too large, or that the real one lacks, and can choose the wrong order."], "caution": "The crystal's structure or ground state is in some doubt; see the notes after the results.", "values": {"filled_shells": {"Ce 5d": {"electrons_per_atom": 2.8, "centre_eV": -2.63, "lower_mark_eV": -5.6, "upper_mark_eV": -0.4}, "Ce 4f": {"electrons_per_atom": 1.1, "centre_eV": -0.75, "lower_mark_eV": -2.6, "upper_mark_eV": -0.1}, "Ni 3d": {"electrons_per_atom": 8.9, "centre_eV": -2.06, "lower_mark_eV": -3.2, "upper_mark_eV": -1.1}, "Zn 3d": {"electrons_per_atom": 9.9, "centre_eV": -7.47, "lower_mark_eV": -7.7, "upper_mark_eV": -7.2}}, "states_at_the_fermi_level_per_eV_per_atom": 1.07, "mean_states_per_eV_per_atom_in_ranges_from_the_fermi_level": {"−1.5 to 0 eV": 1.08, "−0.3 to 0 eV": 0.97, "0 to 0.3 eV": 1.31, "0 to 1.5 eV": 2.36}, "shares_at_the_fermi_level_percent": {"Ce 4f": 44, "Ni 3d": 23, "Ce 5d": 19, "Zn 3d": 1, "the rest": 13}, "states_at_the_fermi_level_per_eV_per_atom_of_its_element": {"Ce 5d": 0.83, "Ce 4f": 1.87, "Ni 3d": 0.49, "Zn 3d": 0.024}}, "structure": {"cell": {"a": 5.147, "c": 16.073}, "sites": [["Ce", "2c", "1/3", "2/3", 0.25], ["Ce", "4f", "1/3", "2/3", 0.0482], ["Ni", "12k", 0.168, 0.336, 0.6255], ["Zn", "2a", 0, 0, 0], ["Zn", "2b", 0, 0, 0.25], ["Zn", "2d", "1/3", "2/3", 0.75]], "relaxed_in": "r²SCAN", "starting_structure": "a measured one from the Crystallography Open Database"}, "ground_state": {"method": "r²SCAN", "program": "our DFT code", "energy_above_hull_meV_per_atom": 46, "magnetic_order": "ferrimagnetic"}, "notes_on_the_results": {"notes": ["Within 1.5 eV of the Fermi level the density of states, per eV and atom and averaged over about 0.1 eV, is highest (3.54) at +0.85 eV. It stays above half of that from +0.28 to +1.23 eV. Within 1.5 eV of the Fermi level it is lowest (0.66) at −0.60 eV.", "The remaining notes are on the crystal's structure and ground state.", "Relaxing the crystal in its magnetic order failed or led to another order, so its structure is not its own minimum.", "A distortion to a lower symmetry shifts atoms by up to 0.01 Å, which is averaged out in the structure that is given."]}, "run_times": {"this_property": ["Our DFT code, r²SCAN single point with density of states, with its SCF unconverged (48 atoms, 84 k-points, 416-point k-mesh for the density of states, spin-polarised): 50 min on 16 vCPUs (AMD EPYC).", "Our DFT code, r²SCAN single point with density of states, with its SCF unconverged (48 atoms, 264 k-points, 416-point k-mesh for the density of states, spin-polarised): 3.4 h on 32 vCPUs (Intel Xeon).", "Our DFT code, r²SCAN single point with density of states, 2 runs (48 atoms, 416-point k-mesh for the density of states, spin-polarised): 69 min (84 k-points) and 2.3 h (264 k-points) on 32 vCPUs.", "Our DFT code, r²SCAN single point with density of states, out of memory (48 atoms, 264 k-points, 416-point k-mesh for the density of states, spin-polarised): 5 s on 32 vCPUs (Intel Xeon).", "Together these used 232 vCPU-hours."]}}